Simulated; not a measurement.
{"formula": "Sr2Ir3PtSn4", "space_group": "P-4m2", "property": "magnetic ground state among collinear orders", "method": {"name": "r²SCAN", "program": "dft", "known_error": "On metals with no moment on V to Ni or in an f shell in our tests, it told rightly whether a magnet has a net moment or is an antiferromagnet in 4 of 7, gave moments to 7 of 18 that have no magnetic order, and made weak magnets' moments several times too large. Its competing phases and elements may have used any of our builds. Put on one zero, their energies agreed within 0.13 meV per atom in nine of ten, but about one magnetic run in fifty ended in another state."}, "notes": ["The moments are spins alone, and a site's is that within a sphere whose radius is about 0.4 of its atom's shortest bond.", "A label such as Ir1 counts that element's sites, in the structure's order.", "The values with spin–orbit coupling rest on a further run, with no atom moved and the spins started along c. All the others leave it out."], "caution": "Some of these results are doubtful; see the notes after them.", "values": {"magnetic_order": "antiferromagnetic", "kind_of_order_is_decided_in_this_method": false, "net_moment_μB_per_formula_unit": 0.0, "site_moments_μB": {"Ir1": [0.18, -0.18]}, "with_spin_orbit": {"sizes_of_spin_moments_μB": {"Ir": {"from": 0.0, "to": 0.15}}}, "without_it_on_the_same_k_points": {"sizes_of_spin_moments_μB": {"Ir": {"from": 0.0, "to": 0.25}}}, "list_of_orders": [{"order": "the ground state's order (spins opposed in all of the Ir1–Ir1 pairs at 4.55 Å and none at 10.88 Å)", "energy_meV_per_magnetic_atom": -2.5}, {"order": "spins opposed in all of the Ir1–Ir1 pairs at 4.55 Å and all at 10.88 Å", "energy_meV_per_magnetic_atom": -2.0}, {"order": "spins opposed in none of the Ir1–Ir1 pairs at 4.55 Å and all at 10.88 Å", "energy_meV_per_magnetic_atom": -0.2}, {"order": "parallel spins", "energy_meV_per_magnetic_atom": 0}]}, "structure": {"cell": {"a": 4.547, "c": 10.878}, "sites": [["Sr", "2g", 0, 0.5, 0.2465], ["Ir", "1a", 0, 0, 0], ["Ir", "2g", 0, 0.5, 0.6293], ["Pt", "1b", 0.5, 0.5, 0], ["Sn", "1c", 0.5, 0.5, 0.5], ["Sn", "1d", 0, 0, 0.5], ["Sn", "2g", 0, 0.5, 0.8709]], "relaxed_in": "r²SCAN", "starting_structure": "a calculated one from the Alexandria database"}, "ground_state": {"method": "r²SCAN", "program": "dft", "energy_above_hull_meV_per_atom": 30}, "notes_on_the_results": {"notes": ["By their coarse meshes of k-points, the list's energies can be several meV off.", "In a separate calculation of its elastic constants at 0 K, a strain lowered the structure's energy, so it came out mechanically unstable. These values are for it undistorted.", "The magnetic order is undecided, since the lowest states are too close to rank with confidence. The values are for one of them. Spins are opposed in all of the Ir1–Ir1 pairs at 4.55 Å and in none at 6.43 Å. The spins form alternating (110) layers, 3.2 Å apart. DFT often gives a metal weak moments that the real one lacks, so this one's may not be real.", "This is the lowest state found from seven collinear starts. The list's distances and energies, per magnetic atom, are from rougher runs with fewer k-points, on the structure relaxed from parallel spins. With the full k-points, and relaxed only where that promised a gain, this state lies 2.0 meV per magnetic atom below parallel spins. Relaxing this order promised next to no gain, so its structure is the one to which the parallel start relaxed. The list leaves out the state without moments, which lies at +3.8. The atoms that count as magnetic here are 1/3 of the Ir."]}}